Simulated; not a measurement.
{"formula": "CaPt2Au3", "space_group": "P6/mmm", "property": "Mössbauer parameters", "of": {"nucleus": "197Au"}, "method": {"name": "r²SCAN", "program": "dft", "known_error": "Those of linear gold(I) were 11 to 38% too small, and those of square-planar gold(III) up to 1.9 mm/s off, most of all where the measured one is near zero."}, "notes": ["Spin–orbit coupling is left out, which can move the gradients at and beside Pt and Au. In our tests it moved some heavy elements' by next to nothing, and Bi's in Bi₂Se₃ by over half."], "structure": {"cell": {"a": 5.472, "c": 4.537}, "sites": [["Ca", "1a", 0, 0, 0], ["Pt", "2c", "1/3", "2/3", 0], ["Au", "3g", 0.5, 0, 0.5]], "relaxed_in": "r²SCAN", "starting_structure": "a calculated one from the Alexandria database"}, "values": {"sites": {"Au": {"isomer_shift_mm_per_s": null, "quadrupole_splitting_mm_per_s": 2.86, "Vzz_1e21_V_per_m2": 25.7, "asymmetry": 0.55, "Vzz_axis": "at right angles to c"}}}, "ground_state": {"method": "r²SCAN", "program": "dft", "energy_above_hull_meV_per_atom": 79, "magnetic_order": "none"}, "notes_on_the_results": {"notes": ["The parameters are for atoms at rest. Velocities are for the γ ray of 77.3 keV. The splitting has the sign of eQVzz, for the ground level's tabulated quadrupole moment Q of +547 mb (Stone, IAEA, INDC(NDS)-0833, 2021).", "At Au the isomer shift comes out as +1.50 mm/s.", "By Löwdin's projections in the DFT code, Au's d orbitals hold 9.68 electrons, and dxy + dx²−y² − (dxz + dyz)/2 − dz² is −0.06, with z along the axis of Vzz. These counts move charge from anions to cations, so they compare only between sites with like neighbours, and to about 0.03 electron. A positive imbalance makes Vzz more positive, but uneven p orbitals, which aren't counted, often outweigh it.", "The isomer shift is against a source in Pt, from the density at the nucleus by a straight line that is fitted to the measured shifts of 12 sites. It misses those by nearly a fifth of their range, so the shift isn't given as a value."]}, "run_times": {"this_property": ["r²SCAN single point with electric field gradients (6 atoms, 4,050 k-points): 90 s on 4 vCPUs (Intel Xeon).", "r²SCAN single point with electric field gradients on a coarser k-mesh as a check (6 atoms, 2,016 k-points): 2.2 min on 4 vCPUs (Intel Xeon).", "r²SCAN single point (6 atoms, 891 k-points): 25 s on 4 vCPUs (Intel Xeon).", "Together these used 16 vCPU-minutes."]}}